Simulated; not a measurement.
{"formula": "K2S2O6", "space_group": "P321", "property": "refractive index and optical absorption", "method": {"name": "r²SCAN by independent particles, moved to HSE06's gap, without excitons, local fields, phonons or spin–orbit coupling", "program": "dft", "known_error": "In our tests on 54 crystals with direct gaps over 1.2 eV, it missed the refractive index measured below the gap by 3% on average, while Abbe numbers were about a quarter too high, and absorption near the edge was often only half the measured."}, "notes": ["The onsets share the error of HSE06's gap. In our tests on 19 crystals other than halides to which it gave over 6 eV, HSE06 missed the measured gap, mostly an edge of absorption, by 0.65 eV on average, and was usually too narrow.", "The remaining notes are on the crystal's structure and ground state.", "The gap in r²SCAN is typically 20 to 30% too narrow, by our tests."], "structure": {"cell": {"a": 9.767, "c": 6.305}, "sites": [["K", "3e", 0.2902, 0, 0], ["K", "3f", 0.616, 0, 0.5], ["S", "2c", 0, 0, 0.3261], ["S", "2d", "1/3", "2/3", 0.2378], ["S", "2d", "1/3", "2/3", 0.8942], ["O", "6g", 0.0257, 0.8702, 0.7345], ["O", "6g", 0.1672, 0.6005, 0.8382], ["O", "6g", 0.2073, 0.5088, 0.2984]], "relaxed_in": "r²SCAN", "starting_structure": "a measured one from the Crystallography Open Database"}, "values": {"refractive_index_at_long_wavelengths": 1.55, "electronic_permittivity": 2.4, "refractive_index_at_589_nm": 1.56, "refractive_index_at_589_nm_by_polarisation": {"across c": 1.56, "along c": 1.57}, "birefringence_at_long_wavelengths": 0.011, "birefringence_at_589_nm": 0.017, "abbe_number": 57, "onset_of_direct_absorption_at_1_per_μm_eV": 7.04, "onset_above_band_gap_eV": 0.03, "onset_of_direct_absorption_at_10_per_μm_eV": 7.13, "direct_absorption_at_589_nm_per_μm": 0, "efficiency_of_an_ideal_solar_cell_0.5_μm_thick_by_direct_absorption_percent": 0.0}, "measured": ["Measured: refractive index 1.455 (trigonal).", "Measured: refractive index 1.455 (at 589 nm, in the basal plane, trigonal).", "Measured: refractive index 1.485 (single crystal, at 3390 nm, along c, 298 K).", "Measured: refractive index 1.515 (trigonal, at 589 nm, along c).", "Measured: refractive index 1.4532 (single crystal, at 656 nm, in the basal plane).", "Measured: refractive index 1.518 (along c)."], "ground_state": {"method": "r²SCAN", "program": "dft", "energy_above_hull_meV_per_atom": 27, "magnetic_order": "none"}, "notes_on_the_results": {"notes": ["Every transition is moved up by 1.00 eV, which makes the least direct gap 7.01 eV, as in HSE06. That is also its band gap.", "The transition across r²SCAN's least direct gap, at A, is weak: its Kane energy 2|p|²/m is 0.31 eV, as a mean over polarisations (0.00 across c and 0.92 along c). That is summed over the 2 transitions within about 0.03 eV of the lowest. The first transition at that point whose mean Kane energy is 1 eV or more lies 0.09 eV higher.", "Some polarisation reaches 1 per μm at 7.01 eV, and at 7.83 eV all of them do, a spread of 0.82 eV. By axis, it is first reached at 7.83 eV across c and 7.01 eV along c.", "Up to 14 eV, the mean ε₂, smoothed, has 5 peaks, of which the lowest in energy and the most prominent are 1.7 at 7.7 eV, 2.1 at 8.9 eV, 2.6 at 10.0 eV and 2.8 at 11.2 eV."]}, "run_times": {"this_property": ["HSE06 single point with band energies (30 atoms, 9 k-points, bands at 4 k-points): 57 s on 16 vCPUs (AMD EPYC).", "r²SCAN single point with independent-particle optics, 2 runs (30 atoms, 36 k-points): 51 s (1 k-point for the optics, 69 empty bands) and 23 min (112 empty bands) on 4 vCPUs (AMD EPYC).", "Together these used 1.8 vCPU-hours."]}}